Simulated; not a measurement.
{"formula": "FeCo2Pt8", "space_group": "C2/m", "property": "magnetocrystalline anisotropy and orbital moments", "method": {"name": "r²SCAN with spin–orbit coupling, in the projected form, by second variation, summed by tetrahedra, without the spins' canting", "program": "dft", "known_error": "On 20 ferromagnetic metals in our tests, given their measured structures and orders, it had the measured easy direction for 16 and the anisotropy constant within a factor of two for 10, but another order can reverse its sign. r²SCAN has no unique form for spins that can tilt. On 60 random magnets with small cells, in the DFT code but with smearing, older PAW data and coarser k-meshes, the spin–orbit part in its multicollinear form, which we trust less, differed from the projected form's by a median of 21%, and had the other sign for 6."}, "notes": ["The anisotropy field is 2K/M, the magnetic hardness is √(K/μ₀M²), and the bound on the energy product is for a coercivity as large as that field.", "With so heavy an element, second variation can be a third off a self-consistent result.", "The anisotropy is for 0 K, and includes the dipolar energy. We haven't tested the orbital moments against measurements.", "An element's sites are numbered as they come in the structure.", "The remaining notes are on the crystal's structure and ground state.", "r²SCAN puts the magnetic metals Cr, Fe and Co too low in energy beside many of their compounds, so one that has been made can seem unstable, most of all where that element is among its competing phases.", "r²SCAN can give a metal moments that are too large, or that the real one lacks, and can choose the wrong order."], "values": {"anisotropy_constant_MJ_per_m3": 1.92, "anisotropy_energy_meV_per_magnetic_atom": 0.63, "easy_axis": "[0.43 0 1]", "hard_axis": "b", "direction_is_clear_of_the_k_point_error": true, "anisotropy_field_T": 6.4, "magnetic_hardness_parameter": 2.06, "bound_on_the_energy_product_kJ_per_m3": 113, "spin_magnetisation_T": 0.76, "orbital_moments_μB": {"spins along [0.43 0 1]": {"Fe": 0.068, "Co": 0.088, "Pt1": 0.06, "Pt2": 0.081, "Pt3": 0.07, "Pt4": 0.066}, "spins along [−0.45 0 1]": {"Fe": 0.07, "Co": 0.055, "Pt1": 0.059, "Pt2": 0.078, "Pt3": 0.07, "Pt4": 0.06}}}, "structure": {"cell": {"a": 13.941, "b": 3.883, "c": 6.082, "beta": 105.09}, "sites": [["Fe", "2a", 0, 0, 0], ["Co", "4i", 0.2737, 0, 0.3682], ["Pt", "4i", 0.0971, 0, 0.452], ["Pt", "4i", 0.181, 0, 0.9165], ["Pt", "4i", 0.3601, 0, 0.8094], ["Pt", "4i", 0.4533, 0, 0.2697]], "relaxed_in": "r²SCAN", "starting_structure": "a calculated one from the Alexandria database"}, "ground_state": {"method": "r²SCAN", "program": "dft", "energy_above_hull_meV_per_atom": 34, "magnetic_order": "ferromagnetic"}, "notes_on_the_results": {"notes": ["Spin–orbit coupling is added to the collinear state by second variation. In r²SCAN the spin moments within atomic spheres are Fe 3.49, Co 2.26, Pt1 0.32, Pt2 0.35, Pt3 0.36, Pt4 0.31 μB. The magnetic atoms are taken to be those of Fe and Co.", "The easiest direction is [0.43 0 1]. Spins along [−0.45 0 1] cost 0.63 meV per magnetic atom more, and along b, the hardest, 0.66. The barrier between the first two is K = 1.92 MJ/m³, to within about 0.14 from the k-points and how they are summed.", "In meV per magnetic atom, the energy along [−0.45 0 1] less that along [0.43 0 1] is made of +0.72 from spin–orbit coupling in second variation with smearing, −0.08 from removing the smearing and +0.00 from the dipolar fields between the atoms (without a sample's shape). Half the change in each element's spin–orbit energy is Fe +0.08, Co +0.28, Pt +0.33. That splits what two elements cause together equally between them, and would add up to the first part if second order were exact.", "Orbital moments are means over a site's atoms, projected on orthogonalised (Löwdin) atomic orbitals, in second variation, and positive where parallel to the atom's spin.", "The dipolar part is summed over the spin density of the run without spin–orbit coupling. It leaves out each atom's field on itself, taking an atom to be all the points that lie nearest to it.", "In its projected form, r²SCAN sees the spin density only along the direction that is being tested, so a tilt of the spins away from that direction has no exchange field. Symmetry lets the spins cant when they lie along some of these directions. The projected form leaves out the energy of that canting, which can exceed the whole anisotropy, and reverse its sign.", "By the DFT code's own check, second variation's spin–orbit part may be off even in sign, through terms of higher order in the coupling or too coarse a k-mesh.", "The finest k-mesh has 7,290 points. The directions' energies are summed on it by tetrahedra, which have no smearing but converge more slowly with the k-mesh. The density, the spin and orbital moments and the elements' shares have a Gaussian smearing of 0.1 eV. The PAW data and the cutoff, of 627 eV, are the defaults of the DFT code."]}, "run_times": {"this_property": ["r²SCAN single point (11 atoms, 270 k-points, spin-polarised): 45 s on 8 vCPUs (Intel Xeon).", "NumPy and SciPy, dipolar sum over the spin density: 4 s on 8 vCPUs (Intel Xeon).", "r²SCAN single point with force-theorem magnetic anisotropy, continued from the converged state, 2 runs (11 atoms, 270 k-points, spin-polarised): 5.2 min (2,160-point k-mesh for the non-self-consistent bands) and 16 min (7,290-point k-mesh for the non-self-consistent bands) on 8 vCPUs (Intel Xeon).", "Together these used 2.9 vCPU-hours."]}}